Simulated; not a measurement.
{"material": "amorphous Si₂₃Ge₁₁Te₆₆", "family": "selector and phase-change alloys", "design": {"base": "Te", "second": "Ge", "second_percent": 11, "third": "Si", "third_percent": 23, "fourth": null, "fourth_percent": 0}, "nominal_atomic_percent": {"Ge": 11.0, "Si": 23.0, "Te": 66.0}, "method": "A learned potential (a NEP) cooled 6 melts of about 100 atoms (starting temperature 1200 K) at 0.7 K/ps, under 0.3 GPa, and another, PET-MAD, annealed them. r²SCAN+rVV10 then relaxed each glass's atoms and volume at 0 K. The melts were cooled under a load, which was chosen to bring six trial glasses near their measured densities. So fast a quench leaves more disorder than a real glass has, and the composition may really crystallise or unmix. The cells were relaxed in r²SCAN+rVV10 at one k-point, without spin, first by VASP and then more tightly by our DFT code, which moved a cell's atoms by up to 1.18 Å. The density, the neighbours, the spectrum and HSE06's levels are our DFT code's, of the cells as it left them. The moduli, the formation energy and any dielectric constant are VASP's, of the cells as VASP had left them. A cell counts as relaxed if no force is over 0.15 eV/Å. A learned potential proposes how the ions follow a strain or a field, and directions in which it slides are pinned. That can leave one cell's modulus a fifth too high. The moduli are Voigt's averages, an upper bound. Neighbours are counted within 0.4 Å of the sum of their covalent radii but not across four-membered rings, and their means are over the atoms. The mean bond length averages each kind of bond's median. The formation energy is from the elements' crystals and molecules, whose runs had their own cutoff and k-meshes, with no correction. The electrons' responses are plain r²SCAN's. The spectrum is our DFT code's, of independent electrons on a 2×2×2 mesh, with the empty bands raised by HSE06's shift. Tauc's line is fitted where α is 100,000 to 400,000 per cm. The index is at 1550 nm, from that spectrum alone. The index leaves out the defects' absorption, below the Tauc gap or under 0.25 eV in r²SCAN. From that cut up to the foot of the range of Tauc's fit, or to 0.2 eV above the cut if that is higher, ε₂ is capped by a curve of Tauc's form, (1 − cut/E)², which is scaled to meet the spectrum there, so that ε₂ falls to zero with no step. That shape is a choice. The index's standard error holds the cut and the cap still. A nearly gapless cell's index can be a fifth from the others'. The gap between a cell's HSE06 levels is left out where its gap at Γ in r²SCAN+rVV10 is under 0.25 eV, as such a cell may have a lower state with spin. In plain r²SCAN the mean gap of the cells whose HSE06 gaps are given is 0.52 eV at Γ, but 0.42 eV on the spectrum's mesh, so a gap at Γ can overstate a cell's band gap.", "check_against_measurements": {"summary": "Against measurements on chalcogenide films and glasses, this method's mean error, and its root-mean-square error in a change, were: density 3% low and 4% (32 cases, and 1 with no value); Young's modulus 14% low and 20% (32 cases); index 7% high and 11% (18 cases); dielectric constant κ 4% high and 24% (8 cases, and 2 with no value); Tauc gap 22% low and 29% (27 cases). Over amorphous materials of all sorts, they were 1% high and 2% for 50 bond lengths, and 1% high and 13% for 53 coordination numbers. Between like materials the Tauc gap did no better than predicting no change. There were too few cases to judge dielectric constant κ. No formation energy or thermal conductivity was compared. The check didn't have the cap on the spectrum, or our DFT code's relaxation, spectra and levels, so the errors with those are untested.", "properties": {"density": {"bar": "met", "least_change_taken_as_resolved": "10%"}, "Young's modulus": {"bar": "missed, with an error in a change of 20%, against a bar of 13% and 44% for predicting no change", "least_change_taken_as_resolved": "22%"}, "refractive index": {"bar": "missed, with an error in a change of 11%, against a bar of 3.5% and 22% for predicting no change", "least_change_taken_as_resolved": "13%"}, "mean bond length": {"bar": "missed, with an error in a change of 2.7% among films, against a bar of 2% and 22% for predicting no change", "least_change_taken_as_resolved": "4%"}, "mean coordination number": {"bar": "missed, with an error in a change of 13% (15% among films), against a bar of 10% and 69% for predicting no change", "least_change_taken_as_resolved": "17%"}}, "failed": {"Tauc gap, between like materials": "an error in a change of 29%, against a bar of 9% and 24% for predicting no change"}}, "density_g_per_cm3": {"mean": 4.648, "standard_error": 0.033, "cells": 6}, "youngs_modulus_gpa": null, "refractive_index": {"mean": 3.161, "standard_error": 0.034, "cells": 6}, "static_dielectric_constant": {"mean": 13.688, "standard_error": 0.114, "cells": 2}, "tauc_gap_ev": {"mean": 0.944, "standard_error": 0.036, "cells": 6}, "mean_coordination": {"mean": 2.683, "standard_error": 0.008, "cells": 6}, "mean_bond_length_angstrom": {"mean": 2.566, "standard_error": 0.002, "cells": 6}, "formation_energy_ev_per_atom": {"mean": 0.033, "standard_error": 0.001, "cells": 6}, "reuss_lower_bound_on_youngs_modulus_gpa": null, "neighbours": {"Ge": {"Ge": {"number": 0.273, "median_distance_angstrom": 2.51}, "Si": {"number": 0.167, "median_distance_angstrom": 2.42}, "Te": {"number": 3.197, "median_distance_angstrom": 2.627}}, "Si": {"Ge": {"number": 0.08, "median_distance_angstrom": 2.42}, "Si": {"number": 0.464, "median_distance_angstrom": 2.358}, "Te": {"number": 3.464, "median_distance_angstrom": 2.527}}, "Te": {"Ge": {"number": 0.533, "median_distance_angstrom": 2.627}, "Si": {"number": 1.207, "median_distance_angstrom": 2.527}, "Te": {"number": 0.323, "median_distance_angstrom": 2.796}}}, "spectrum": {"note": "Near and below the gap it includes the defect states that so fast a quench leaves. There one cell's transition can dominate, and so coarse a mesh can exaggerate it. Points that those lowest transitions dominate are left out.", "photon_energy_ev": [0.9, 1.4, 1.9, 2.4, 2.9, 3.4, 3.9], "epsilon_2": [1.222, 2.635, 5.128, 7.314, 8.485, 9.064, 9.558]}, "each_cells_hse06_gap_between_levels_at_gamma_ev": [1.028, null, 0.472, 0.838, 0.795, 0.991], "hse06_shift_of_the_spectrum_ev": 0.367, "each_cells_refractive_index": [3.042, 3.177, 3.263, 3.239, 3.134, 3.108], "notes_on_the_results": {"why_null": "Values of youngs_modulus_gpa and reuss_lower_bound_on_youngs_modulus_gpa that aren't known to be sound are left out.", "remarks": ["Cell 2 gave no response to a field. As VASP had left it, its gap in r²SCAN is under 0.25 eV, which is too narrow for a finite field.", "Cell 3 gave no response to a field. As VASP had left it, its ε∞ was very uneven or far too large, as a level in the gap can make it, and is left out.", "HSE06's highest filled and lowest empty levels at Γ may be a defect's.", "HSE06's shift is how much further apart it puts the six levels on each side of the gap, on average, than r²SCAN does.", "Tauc's line is fitted to the cells' mean r²SCAN spectrum of independent electrons, raised by HSE06's shift, where α is 100,000 to 400,000 cm⁻¹.", "The cells that have a spectrum have a mean density of 4.648 g/cm³.", "The index depends on the place and the shape of its cut. With a linear ramp from 0.2 eV below the cut to 0.2 eV above it, in place of the cap, it would be 3.254."]}, "run_times": ["melt and quench on a learned NEP in LAMMPS, and an anneal on PET-MAD-S 1.6, 6 runs (100 atoms): 646 to 734 s each on 4 vCPUs (Intel Xeon).", "r²SCAN+rVV10 relaxation in our DFT code, 6 runs (100 atoms): 76 to 262 s each on 8 vCPUs (AMD EPYC, Intel Xeon).", "r²SCAN optical spectrum and HSE06 levels in our DFT code, 6 runs (100 atoms): 113 to 357 s each on 16 vCPUs (AMD EPYC, Intel Xeon)."]}